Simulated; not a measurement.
{"formula": "Rb3Pa2H2O5", "space_group": "I4/mmm", "property": "plasma frequency and Fermi velocity", "method": {"name": "r²SCAN", "program": "The DFT code and BoltzTraP2 26.3.1", "known_error": "In our tests on 28 metals, its plasma frequencies missed the measured ones by 13% in the median and were mostly too high, most of all in the magnets Fe and FeSn, at 1.7 and 2.6 times the measured."}, "notes": ["BoltzTraP2 interpolated the bands from 244 irreducible k-points. The sums over the Fermi surface are at 300 K, without spin–orbit coupling. The plasma frequency is Drude's, unscreened. All electrons are taken to have one mean free path λ, which isn't calculated. Correlations that make electrons heavier are left out.", "In reality an actinide's 5f bands are much changed by spin–orbit coupling and by correlation, which are left out, so these figures are only a rough guide wherever those bands reach the Fermi level.", "These are the figures of the magnetic order that is given, and can change much with that order.", "The remaining notes are on the crystal's structure and ground state.", "Few compounds of Pa have been made, so a missing competing phase is likelier than usual.", "A partly filled 5f shell has several states in r²SCAN, and a calculation can end in one that is up to 0.1 eV per atom above the lowest, with another gap and another ranking of the magnetic orders.", "r²SCAN can give a metal moments that are too large, or that the real one lacks, and can choose the wrong order."], "caution": "Some of these results are doubtful; see the notes after them.", "values": {"plasma_frequency_eV": 0.26, "rms_fermi_velocity_1e5_m_per_s": 0.19, "resistivity_times_mean_free_path_1e-16_ohm_m2": 168, "lowest_plasma_frequency_eV": 0.03, "highest_plasma_frequency_eV": 0.31, "resistivity_times_mean_free_path_along_best_axis_1e-16_ohm_m2": 113, "resistivity_times_mean_free_path_along_worst_axis_1e-16_ohm_m2": null, "spin_polarisation_of_current_percent": 100}, "structure": {"cell": {"a": 4.392, "c": 23.981}, "sites": [["Rb", "2a", 0, 0, 0], ["Rb", "4e", 0, 0, 0.1856], ["Pa", "4e", 0, 0, 0.4084], ["O", "2b", 0, 0, 0.5], ["O", "8g", 0, 0.5, 0.0983], ["H", "4e", 0, 0, 0.31]], "relaxed_in": "r²SCAN", "starting_structure": "a calculated one from the Alexandria database"}, "ground_state": {"method": "r²SCAN", "program": "dft", "energy_above_hull_meV_per_atom": 40, "magnetic_order": "ferromagnetic", "kind_of_order_is_decided_in_this_method": false}, "notes_on_the_results": {"notes": ["The plasma frequency is 0.31 eV in the ab plane and 0.03 along c, with a root mean square of 0.26.", "The resistivity times λ is 113 × 10⁻¹⁶ Ω m² in the ab plane and 8600 along c, with a harmonic mean of 168. A product of over 999 isn't given as a value, since it is only rough, and the k-mesh's noise can make it far too low.", "The mean plasma frequency is 0.26 eV for the majority spin and 0.00 eV for the minority spin, which add in squares. In these sums the two spins have 1.35 and 0.00 states per eV and atom. With one relaxation time, the current's spin polarisation is 100%, in favour of the majority spin.", "A plasma frequency under 0.2 eV may be mostly the k-mesh's noise.", "The remaining notes are on the crystal's structure and ground state.", "The ground state's moments on protactinium are the spins alone, without the orbital moments that spin–orbit coupling brings. The real moments on protactinium, and their order, may be quite different, or they may vanish.", "The magnetic order is undecided, since the lowest states are too close to rank with confidence.", "r²SCAN puts the filled 5f levels of protactinium too high and the empty ones too low, which can close a gap, and then makes its magnetic order unreliable. Such salts are usually insulators, so the real crystal may well have a gap."]}, "run_times": {"this_property": ["r²SCAN single point with band energies, 5 runs (12 atoms, 512 k-points, spin-polarised): from 13 s (bands at 45 k-points) to 43 s (bands at 320 k-points) on 16 vCPUs, summing to 2.5 min.", "BoltzTraP2, band interpolation and Boltzmann transport, 3 runs (12 atoms, 2 bands): from 2 s (108 irreducible k-points) to 4 s (45 irreducible k-points) on 4 vCPUs (Intel Xeon), summing to 8 s.", "Together these used 40 vCPU-minutes."]}}